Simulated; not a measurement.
{"formula": "LaAuGa", "space_group": "P-6m2", "property": "relaxed structure and formation energy", "method": {"name": "r²SCAN", "program": "our DFT code", "known_error": "On alloys and other crystals with few anions or none in our tests, it missed measured formation enthalpies by 0.05 eV per atom and volumes by 1.5% on average. Its competing phases and elements may have used any of our builds. Put on one zero, their energies agreed within 0.13 meV per atom in nine of ten, but about one magnetic run in fifty ended in another state."}, "notes": ["A learned potential took the relaxation's first steps, and DFT finished it. No distortion of lower symmetry was looked for, except any that an order of spins or orbitals brings, so the crystal may be unstable against one.", "The values with spin–orbit coupling rest on a further run, with no atom moved. All the others leave it out. In our tests on six compounds, our DFT code and VASP differed by 0.01 eV per atom on average in the coupling's effect on the formation energy.", "The hull is built from a list of measured and predicted phases of these elements, in the same method. Most of those were relaxed by a learned potential and then loosely by DFT, which in a few left the potential's cell as it was.", "In our tests the cohesive energies of 22 transition metals missed by 0.4 eV per atom on average, and a compound carries its elements' errors in proportion.", "The states at the Fermi level are averaged over about 0.1 eV.", "A label such as La1 counts that element's sites, in the structure's order.", "The formation energy is relative to double hcp La, fcc Au and α-Ga."], "structure": {"cell": {"a": 4.631, "c": 7.631}, "sites": [["La", "1a", 0, 0, 0], ["La", "1b", 0, 0, 0.5], ["Au", "2h", "1/3", "2/3", 0.2436], ["Ga", "2i", "2/3", "1/3", 0.2773]], "relaxed_in": "r²SCAN", "before_relaxation": {"source": "a calculated one from the Alexandria database", "space_group": "P-6m2", "cell": {"a": 4.667, "c": 7.585}, "sites": [["La", "1a", 0, 0, 0], ["La", "1b", 0, 0, 0.5], ["Au", "2h", "1/3", "2/3", 0.2424], ["Ga", "2i", "2/3", "1/3", 0.2809]]}}, "values": {"formation_energy_eV_per_atom": -0.883, "energy_above_hull_meV_per_atom": 22, "cohesive_energy_eV_per_atom": 4.28, "band_gap_eV": 0.0, "states_at_fermi_level_per_eV_per_atom": 0.45, "unenhanced_sommerfeld_coefficient_mJ_per_K2_per_mol_of_atoms": 1.07, "density_g_per_cm3": 9.5, "volume_Å3_per_atom": 23.62, "magnetic_order": "none", "formation_energy_with_spin_orbit_eV_per_atom": -0.906, "band_gap_with_spin_orbit_eV": 0.0, "states_at_fermi_level_with_spin_orbit_per_eV_per_atom": 0.45, "dimensions_of_bonding": 3, "is_polar": false, "nearest_neighbours_Å": {"Au–Ga": 2.69, "La–Ga": 3.17, "La–Au": 3.26}, "neighbours": {"La1": "6 Au at 3.26 Å, 6 Ga at 3.41 Å and 2 La at 3.82 Å", "La2": "6 Ga at 3.17 Å, 6 Au at 3.31 Å and 2 La at 3.82 Å", "Au": "3 Ga at 2.69 Å and 6 La (3 at 3.26 and 3 at 3.31 Å)", "Ga": "3 Au at 2.69 Å, 6 La (3 at 3.17 and 3 at 3.41 Å) and 1 Ga at 3.40 Å"}, "shortest_distances_of_other_pairs_Å": {"Au–Au": 3.72}, "lowest_mixture_of_other_formulas": [{"formula": "La2Au3Ga", "space_group": "Pmm2", "share_of_atoms": 0.667, "formation_energy_eV_per_atom": -0.895, "structure_is_from": "Alexandria"}, {"formula": "LaGa2", "space_group": "P6/mmm", "share_of_atoms": 0.333, "formation_energy_eV_per_atom": -0.819, "structure_is_from": "the Materials Project"}], "energy_above_that_mixture_meV_per_atom": -13}, "notes_on_the_results": {"notes": ["The crystal lies 22 meV per atom above another structure of this formula, one from Alexandria in space group Imm2. That structure has a formation energy of −0.905 eV per atom and 23.2 Å³ per atom, and is listed with 6 atoms in its primitive cell. On its own mesh of k-points, that structure's gap is zero in r²SCAN.", "No lower state came from starting with parallel or opposed spins."]}, "run_times": {"relaxation_and_ground_state": ["The learned potential PET-MAD, first guess at the structure, which DFT may not use (6 atoms): 9 s on 4 vCPUs (AMD EPYC).", "Our DFT code, r²SCAN single point, 8 runs (6 atoms): from 8 s (320 k-points, spin-polarised, light settings) to 28 s (847 k-points) on 4 vCPUs, summing to 2.2 min.", "Our DFT code, r²SCAN single point, 3 runs (12 atoms, spin-polarised, light settings): from 9 s (192 k-points) to 15 s (160 k-points) on 16 vCPUs (AMD EPYC), summing to 38 s.", "Our DFT code, r²SCAN relaxation (6 atoms, 320 k-points, 6 steps): 26 s on 4 vCPUs (Intel Xeon).", "Our DFT code, r²SCAN single point with band energies (6 atoms, 405 k-points, bands at 138 k-points): 30 s on 4 vCPUs (Intel Xeon).", "Our DFT code, r²SCAN single point with density of states (6 atoms, 196 k-points, 1,568-point k-mesh for the density of states): 11 s on 4 vCPUs (AMD EPYC).", "Our DFT code, r²SCAN+SOC single point with density of states (6 atoms, 196 k-points, 1,568-point k-mesh for the density of states): 16 s on 16 vCPUs (AMD EPYC).", "Together these used 28 vCPU-minutes."]}}